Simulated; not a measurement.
{"formula": "LaAuOS", "space_group": "Cmme", "property": "spin–orbit splittings at the band edges", "method": {"name": "r²SCAN with spin–orbit coupling", "program": "dft", "known_error": "In our tests on 11 semiconductors with no atom heavier than tellurium, r²SCAN's split-off energies were typically 5% under the measured ones (in Carrier and Wei, arXiv:cond-mat/0403409), while its gaps are usually too narrow, and its spin splittings have had only one test against measurement (Sakano et al., arXiv:1205.3005)."}, "notes": ["The bands, and so the gap, were made self-consistent with spin–orbit coupling, with no atom moved.", "The crystal has an inversion, which with time reversal keeps every level twofold, so no band's spins are split.", "Coordinates of k are in the reciprocal axes of the conventional cell.", "The remaining notes are on the crystal's structure and ground state.", "In our tests on compounds of Rh, Ir, Pd, Pt or Au with oxygen or a halogen, the gap in r²SCAN was typically 30 to 50% narrower than HSE06's, which may itself be too wide.", "With spin–orbit coupling a gap in r²SCAN is usually too narrow, so it needn't be nearer the real one than the gap without."], "values": {"r²SCAN_gap_without_the_coupling_eV": 1.25, "r²SCAN_gap_with_the_coupling_eV": 1.11, "valence_top_at": "zone-boundary point k = (0, 0, 0.5)", "conduction_bottom_at": "Γ", "valence_spin_splitting_meV": 0, "valence_spin_splitting_coefficient_α_eV_Å": 0, "conduction_spin_splitting_meV": 0, "conduction_spin_splitting_coefficient_α_eV_Å": 0}, "structure": {"cell": {"a": 5.86, "b": 5.868, "c": 9.093}, "sites": [["La", "4g", 0, 0.25, 0.3678], ["Au", "4e", 0.25, 0.25, 0], ["O", "4b", 0.25, 0, 0.5], ["S", "4g", 0, 0.25, 0.7951]], "relaxed_in": "r²SCAN", "starting_structure": "a calculated one from the Open Quantum Materials Database"}, "ground_state": {"method": "r²SCAN", "program": "dft", "energy_above_hull_meV_per_atom": 0, "magnetic_order": "none"}, "notes_on_the_results": {"notes": ["Without the coupling, neither edge is a threefold level that lies clear of the other bands, so no split-off energy is given."]}, "run_times": {"this_property": ["r²SCAN+SOC single point with band energies (8 atoms, 64 k-points, with a search for the band edges over many further k-points): 12 s on 16 vCPUs (AMD EPYC)."]}}